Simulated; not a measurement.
{"formula": "LiScP2O7", "space_group": "P2_1", "property": "Seebeck coefficient against doping and temperature", "of": {"carriers": "electrons"}, "method": {"name": "Boltzmann equation at a constant relaxation time, on r²SCAN's bands with spin–orbit coupling", "program": "The DFT code and BoltzTraP2 26.3.1", "known_error": "In our only tests with gaps over 1 eV in r²SCAN, on three oxides and TiCoSb, whose gaps reach 2.2 eV, it fell short of all 14 measured coefficients, typically by a third. Our checks add no k-points between the lines that a note describes, so a value can occasionally be off by several times what they show, above all where many bands cross near an edge, as in a supercell."}, "notes": ["Each mass is that of one parabolic band with as many electrons and the same conductivity or Seebeck coefficient.", "The values without an axis are for grains of all orientations side by side. In so low a symmetry the axes are the conductivity's principal ones, which are found anew at each doping and temperature.", "While one sign of carrier conducts, the coefficient depends on how the relaxation time changes with energy, and not on its length. The second set of values has scattering in proportion to the density of states, which in doped crystals missed measurements by more, nearly always falling short, and sometimes had the wrong sign.", "Doping only moves the Fermi level in the static crystal's bands, which is crude at 10²¹ per cm³. Phonon drag and polarons are left out, and whether the crystal can be so doped or so heated isn't calculated.", "The remaining notes are on the crystal's structure and ground state.", "The gap in r²SCAN is typically 20 to 30% too narrow, by our tests."], "caution": "Some of these results are doubtful; see the notes after them.", "values": {"net_doping_per_cm3": [1e+18, 1e+19, 1e+20, 1e+21], "seebeck_coefficient_microvolt_per_K": {"300 K": [-673, -475, -280, -106], "600 K": [-763, -565, -367, -174], "900 K": [-811, -612, -414, -217]}, "seebeck_coefficient_with_scattering_by_density_of_states_microvolt_per_K": {"300 K": [-610, -412, -217, null], "600 K": [-707, -508, -311, -116], "900 K": [-763, -565, -367, -169]}, "seebeck_coefficient_by_axis_microvolt_per_K": {"best conducting": {"300 K": [-682, -484, -290, null], "600 K": [null, null, null, null], "900 K": [null, null, null, null]}, "second": {"300 K": [-665, -466, -271, -93], "600 K": [-752, -554, -356, -165], "900 K": [-808, -609, -411, -216]}, "third": {"300 K": [-669, -471, -276, -100], "600 K": [-757, -558, -360, -164], "900 K": [-801, -603, -404, -205]}}, "conductivity_over_relaxation_time_1e18_per_ohm_m_s": {"300 K": [0.005, 0.05, 0.48, 3.6], "600 K": [0.0023, 0.023, 0.23, 1.9], "900 K": [0.0012, 0.012, 0.12, 1.1]}, "conductivity_over_relaxation_time_by_axis_1e18_per_ohm_m_s": {"best conducting": {"300 K": [0.0061, 0.06, 0.59, null], "600 K": [null, null, null, null], "900 K": [null, null, null, null]}, "second": {"300 K": [0.005, 0.049, 0.48, 3.4], "600 K": [0.0021, 0.021, 0.21, 1.7], "900 K": [0.0011, 0.011, 0.11, 0.95]}, "third": {"300 K": [0.0039, 0.039, 0.37, 2.7], "600 K": [0.0017, 0.017, 0.17, 1.4], "900 K": [0.00089, 0.0089, 0.088, 0.77]}}, "fermi_level_above_the_conduction_band_bottom_eV": {"300 K": [-0.14, -0.08, -0.02, 0.06], "600 K": [-0.36, -0.24, -0.12, 0.0], "900 K": [-0.61, -0.44, -0.26, -0.07]}, "conductivity_mass_in_electron_masses": {"300 K": [5.7, 5.7, 5.9, 7.8], "600 K": [12, 12, 12, 15], "900 K": [23, 23, 23, 26]}, "seebeck_mass_in_electron_masses": {"300 K": [4.0, 4.0, 4.0, 3.9], "600 K": [4.0, 4.0, 4.0, 3.8], "900 K": [3.9, 3.9, 3.9, 3.7]}, "highest_power_factor_over_relaxation_time_1e10_W_per_m_K2_s": {"300 K": 5.0, "600 K": 5.8, "900 K": 5.1}, "doping_at_that_power_factor_per_cm3": {"300 K": 4e+20, "600 K": 8e+20, "900 K": 1e+21}, "seebeck_coefficient_at_that_power_factor_microvolt_per_K": {"300 K": -171, "600 K": -193, "900 K": -217}, "gap_of_these_bands_eV": 5.54}, "structure": {"cell": {"a": 4.942, "b": 8.392, "c": 7.066, "beta": 109.56}, "sites": [["Li", "2a", 0.1831, 0, 0.1604], ["Sc", "2a", 0.2142, 0.3543, 0.2321], ["P", "2a", 0.2086, 0.0684, 0.5782], ["P", "2a", 0.4044, 0.676, 0.0325], ["O", "2a", 0.0523, 0.5301, 0.3657], ["O", "2a", 0.1377, 0.1522, 0.3765], ["O", "2a", 0.2025, 0.8185, 0.992], ["O", "2a", 0.2419, 0.5192, 0.0145], ["O", "2a", 0.3988, 0.1974, 0.7364], ["O", "2a", 0.3914, 0.9221, 0.5838], ["O", "2a", 0.3966, 0.1762, 0.0912]], "relaxed_in": "r²SCAN", "starting_structure": "a measured one from the Crystallography Open Database"}, "ground_state": {"method": "r²SCAN", "program": "dft", "energy_above_hull_meV_per_atom": 0, "magnetic_order": "none"}, "notes_on_the_results": {"notes": ["The electrons are so heavy that they may hop rather than move in bands, which the calculation assumes.", "The bands have a gap of 5.54 eV, against a gap of 5.54 eV without spin–orbit coupling.", "Within 0.3 eV of their bottom, the conduction bands have minima at the zone-boundary point k = (0.5, 0, 0) (one valley), at the zone-boundary point k = (0.5, 0.5, 0) (one valley, 0.13 eV higher), at the zone-boundary point k = (0, 0, 0.5) (one valley, 0.17 eV higher), at the zone-boundary point k = (0, 0.5, 0.5) (one valley, shared by 2 bands, 0.23 eV higher) and further off at other points. Here k is in the reciprocal axes of the conventional cell. Valleys with a barrier of under 15 meV between them count as one. Where two bands cross, the interpolation can make the crossing look like a valley.", "The sums count the calculated bands' states within 1.2 eV of the band edges, with BoltzTraP2's limit on the Fermi function's argument (fd._FD_XMAX) set to 60. For the second set, our script finds the mean squared velocity at each energy in bins of 0.005 meV, on up to eight randomly shifted k-meshes.", "BoltzTraP2 interpolated the bands from 210 k-points that symmetry leaves distinct, and misses further points near the edges by about 1 meV. The crystal's lattice planes lie up to 8.4 Å apart, so each k-point near a band edge was put on a line of 12 across the zone, at right angles to those planes. As a check, the sums were repeated with lines of half as many, and with a Fourier series that is smoother from one line to the next, each time with other random shifts. That changes the given tables of Seebeck coefficients and conductivities by 5% or less, with a coefficient's size taken as at least 86 μV/K and at most 500. Any that it changes by over 5%, or doesn't give, is null, as is an axis's coefficient wherever its conductivity is. So is any mass or power factor that rests on one, or itself changes by over 10%, or whose best doping isn't settled.", "The highest power factor is sought among the dopings of 10¹⁷ to 10²¹ per cm³ that give the coefficient the carriers' own sign, and leave the Fermi level within 0.5 eV of the gap. At 900 K it is still rising at one of those limits."]}, "run_times": {"this_property": ["r²SCAN+SOC single point with band energies, 2 runs (22 atoms, 40 k-points): 58 s (bands at 52 k-points) and 66 s (bands at 45 k-points) on 16 vCPUs (Intel Xeon).", "r²SCAN+SOC single point with band energies (22 atoms, 40 k-points, bands at 159 k-points): 9.9 min on 16 vCPUs (Intel Xeon).", "BoltzTraP2, band interpolation and Boltzmann transport, 3 runs (22 atoms, 34 bands): from 32 s (118 irreducible k-points) to 38 s (210 irreducible k-points) on 4 vCPUs (Intel Xeon), summing to 1.7 min.", "BoltzTraP2, band interpolation and search for valleys (22 atoms, 34 bands, 57 irreducible k-points): 2 s on 4 vCPUs (AMD EPYC).", "Together these used 3.3 vCPU-hours."]}}